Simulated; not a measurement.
{"formula": "CaIn4SnSe8", "space_group": "R3m", "property": "Bader charges", "method": {"name": "r²SCAN+rVV10, with Bader's analysis of the density", "program": "our DFT code", "known_error": "In our tests on over 100 crystals, our DFT code's and VASP's mean charges of an element differed by 0.01 e in the median, and by about 0.3 e at most, in perchlorates, where our DFT code's match a calculation with all the electrons."}, "notes": ["Sites are numbered by element in the order of the structure's list, and are given only where an element's atoms differ by 0.05 e or more.", "A Bader charge is not an oxidation state: in a salt it's usually smaller, and in an alloy it also counts how the atoms share the space.", "Our own script averages the atoms' charges, and gives any maximum of the density on a bond between two like atoms of a non-metal or metalloid to those atoms.", "Electrons between the atoms, as in an electride, count as an atom's unless the density has a maximum there.", "The values leave out spin–orbit coupling."], "structure": {"cell": {"a": 8.215, "c": 20.301}, "sites": [["Ca", "3a", 0, 0, 0], ["In", "3a", 0, 0, 0.2445], ["In", "9b", 0.1693, 0.8307, 0.4588], ["Sn", "3a", 0, 0, 0.6322], ["Se", "3a", 0, 0, 0.3828], ["Se", "3a", 0, 0, 0.8639], ["Se", "9b", 0.1554, 0.8446, 0.7192], ["Se", "9b", 0.1758, 0.8242, 0.2031]], "relaxed_in": "r²SCAN+rVV10", "starting_structure": "a calculated one from the Alexandria database"}, "values": {"mean_charges_e": {"Ca": 1.48, "In": 1.21, "Sn": 1.02, "Se": -0.92}, "charges_of_unlike_sites_e": {"In1": 1.07, "In2": 1.26, "Se1": -0.85, "Se2": -1.01, "Se3": -1.0, "Se4": -0.84}, "mean_basin_volumes_Å3": {"Ca": 15.9, "In": 19.1, "Sn": 21.9, "Se": 35.2}}, "ground_state": {"method": "r²SCAN+rVV10", "program": "our DFT code", "energy_above_hull_meV_per_atom": 104, "magnetic_order": "none"}, "run_times": {"this_property": ["Our DFT code, r²SCAN+rVV10 single point with Bader charges (14 atoms, 6×6×6 k-mesh): 32 s on 16 vCPUs (AMD EPYC)."]}}